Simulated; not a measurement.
{"formula": "Ac2NiCoO6", "space_group": "R-3", "property": "effective masses", "method": {"name": "r²SCAN+U without spin–orbit coupling or phonons, as the bare bands' conductivity masses, averaged over each edge's carriers at 300 K", "program": "The DFT code and BoltzTraP2 26.3.1", "known_error": "We have no test on magnets, whose masses depend strongly on the functional and the U."}, "notes": ["A carrier's mass is the harmonic mean over directions.", "The distance to the next band is the least at one k-point, among the states within 0.1 eV of the edge.", "A density-of-states mass is that of one band with both spins which would hold as many carriers.", "The moments are held in their order, which a real crystal may have lost at 300 K. Another order, even of nearly the same energy, can halve or double a heavy mass.", "These masses can depend strongly on the U, and with the same U two codes differed by a quarter in one of our tests. Real carriers in such a crystal may hop as small polarons, which are left out.", "Coordinates of k are in the reciprocal axes of the conventional cell.", "The remaining notes are on the crystal's structure and ground state.", "In our tests on oxides, the gap in r²SCAN with a U missed measured ones by 0.5 eV on average, and was about as often too wide as too narrow.", "r²SCAN+U can choose the wrong magnetic order, or give one to a crystal that really has none."], "caution": "Some of these results are doubtful; see the notes after them.", "structure": {"cell": {"a": 5.539, "c": 13.524}, "sites": [["Ni", "3a", 0, 0, 0], ["Co", "3b", 0, 0, 0.5], ["Ac", "6c", 0, 0, 0.25], ["O", "18f", 0.0088, 0.4856, 0.2483]], "relaxed_in": "r²SCAN+U (U = 2.4 eV on Ni and 2.3 eV on Co)", "starting_structure": "a guess, made by putting other elements into another crystal's structure, and relaxing or resizing it with learned potentials"}, "values": {"electron_mass_mₑ": 0.59, "electron_density_of_states_mass_mₑ": 1.1, "effective_density_of_conduction_states_at_300_K_per_cm3": 3.1e+19, "conduction_bottom_at": "zone-boundary point k = (0, 0.5, 1)", "distance_to_the_next_conduction_band_of_its_spin_eV": 1.98, "distance_to_the_conduction_bottom_of_the_other_spin_eV": 1.45, "hole_mass_mₑ": 0.51, "hole_masses_by_direction_mₑ": {"in the ab plane": 0.52, "along c": 0.5}, "hole_density_of_states_mass_mₑ": 3.0, "effective_density_of_valence_states_at_300_K_per_cm3": 1.3e+20, "valence_top_at": "zone-boundary point k = (0.5, 0, 0.5)", "distance_to_the_next_valence_band_of_its_spin_eV": 0.0, "distance_to_the_valence_top_of_the_other_spin_eV": 0.38}, "ground_state": {"method": "r²SCAN+U", "program": "dft", "energy_above_hull_meV_per_atom": 0, "magnetic_order": "ferromagnetic"}, "notes_on_the_results": {"notes": ["The gap of these bands, 0.12 eV, is well under HSE06's, 0.76, but HSE06 can overstate the gaps of such compounds, so either may be the nearer.", "The real crystal may be a metal, without these band edges."]}, "run_times": {"this_property": ["r²SCAN+U single point with band energies, 5 runs (10 atoms, 8×8×8 k-mesh, spin-polarised): from 27 s (bands at 74 k-points) to 75 s (bands at 320 k-points) on 16 vCPUs (Intel Xeon), summing to 4.5 min.", "BoltzTraP2, band interpolation and Boltzmann transport (10 atoms, 5 bands, 592 irreducible k-points): 6 s on 4 vCPUs (AMD EPYC).", "Together these used 72 vCPU-minutes."]}}